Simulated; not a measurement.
{"formula": "Ti4Ni15Pd", "space_group": "P4/mmm", "property": "relaxed structure and formation energy", "method": {"name": "r²SCAN", "program": "dft", "known_error": "On magnetic metals in our tests, it missed measured formation enthalpies by 0.08 eV per atom and volumes by 2% on average. Its competing phases and elements may have used any of our builds. Put on one zero, their energies agreed within 0.13 meV per atom in nine of ten, but about one magnetic run in fifty ended in another state."}, "notes": ["A learned potential took the relaxation's first steps, and DFT finished it. No distortion of lower symmetry was looked for, except any that an order of spins or orbitals brings, so the crystal may be unstable against one.", "The hull is built from a list of measured and predicted phases of these elements, in the same method. Most of those were relaxed by a learned potential and then loosely by DFT, which in a few left the potential's cell as it was.", "In our tests the cohesive energies of 22 transition metals missed by 0.4 eV per atom on average, and a compound carries its elements' errors in proportion.", "The states at the Fermi level are averaged over about 0.1 eV.", "A label such as Ti1 counts that element's sites, in the structure's order.", "The formation energy is relative to ω-Ti (lower in r²SCAN than its usual form), ferromagnetic fcc Ni and fcc Pd (ferromagnetic in r²SCAN, unlike the real metal; the moments lower that metal by about 10 meV per Pd atom).", "Our list of phases has no other structure of this formula, so none was compared.", "r²SCAN can give a metal moments that are too large, or that the real one lacks, and can choose the wrong order."], "caution": "Some of these results are doubtful; see the notes after them.", "values": {"formation_energy_eV_per_atom": -0.341, "energy_above_hull_meV_per_atom": 44, "cohesive_energy_eV_per_atom": 4.97, "band_gap_eV": 0.0, "states_at_fermi_level_per_eV_per_atom": 0.54, "unenhanced_sommerfeld_coefficient_mJ_per_K2_per_mol_of_atoms": 1.28, "density_g_per_cm3": 8.54, "volume_Å3_per_atom": 11.45, "magnetic_order": "ferromagnetic", "kind_of_order_is_decided_in_this_method": false, "net_moment_μB_per_formula_unit": 1.9, "dimensions_of_bonding": 3, "is_polar": false, "nearest_neighbours_Å": {"Ti–Ni": 2.48, "Ni–Pd": 2.53}, "neighbours": {"Ti1 and Ti2": "12 Ni at 2.48 to 2.56 Å [cuboctahedron]", "Ni1": "4 Pd at 2.53 Å and 8 Ni at 2.57 Å [cuboctahedron]", "Ni2, Ni3, Ni4 and Ni6": "8 Ni at 2.52 to 2.53 Å and 4 Ti at 2.51 to 2.56 Å [cuboctahedron]", "Ni5": "2 Ti at 2.48 Å, 8 Ni (2 at 2.52, 4 at 2.53 and 2 at 2.57 Å) and 2 Pd at 2.57 Å [cuboctahedron]", "Pd": "12 Ni (4 at 2.53 and 8 at 2.57 Å) [cuboctahedron]"}, "shortest_distances_of_other_pairs_Å": {"Ti–Ti": 3.57, "Pd–Pd": 3.57, "Ti–Pd": 3.58}, "lowest_mixture_of_other_formulas": [{"formula": "TiNi3", "space_group": "P6_3/mmc", "share_of_atoms": 0.733, "formation_energy_eV_per_atom": -0.465, "structure_is_from": "the Materials Project"}, {"formula": "Ni", "share_of_atoms": 0.2}, {"formula": "TiPd3", "space_group": "P6_3/mmc", "share_of_atoms": 0.067, "formation_energy_eV_per_atom": -0.658, "structure_is_from": "the Materials Project"}], "energy_above_that_mixture_meV_per_atom": 44}, "structure": {"cell": {"a": 3.574, "c": 17.93}, "sites": [["Ti", "2g", 0, 0, 0.1996], ["Ti", "2g", 0, 0, 0.4002], ["Ni", "1c", 0.5, 0.5, 0], ["Ni", "2e", 0, 0.5, 0.5], ["Ni", "2h", 0.5, 0.5, 0.2027], ["Ni", "2h", 0.5, 0.5, 0.4009], ["Ni", "4i", 0, 0.5, 0.1033], ["Ni", "4i", 0, 0.5, 0.3017], ["Pd", "1a", 0, 0, 0]], "relaxed_in": "r²SCAN", "before_relaxation": {"source": "a calculated one from the Alexandria database", "space_group": "P4/mmm", "cell": {"a": 3.615, "c": 18.093}, "sites": [["Ti", "2g", 0, 0, 0.1989], ["Ti", "2g", 0, 0, 0.3998], ["Ni", "1c", 0.5, 0.5, 0], ["Ni", "2e", 0, 0.5, 0.5], ["Ni", "2h", 0.5, 0.5, 0.2029], ["Ni", "2h", 0.5, 0.5, 0.4007], ["Ni", "4i", 0, 0.5, 0.104], ["Ni", "4i", 0, 0.5, 0.3017], ["Pd", "1a", 0, 0, 0]]}}, "notes_on_the_results": {"notes": ["Another state ties with parallel spins, which are shown by convention.", "The magnetic order is undecided, since the lowest states are too close to rank with confidence."]}, "run_times": {"relaxation_and_ground_state": ["The learned potential PET-OMat, first guess at the structure, which DFT may not use (20 atoms): 8 s on 4 vCPUs (Intel Xeon).", "r²SCAN single point, 7 runs (20 atoms): from 17 s (144 k-points, light settings) to 68 s (144 k-points, spin-polarised, light settings) on 4 vCPUs (Intel Xeon), summing to 4.3 min.", "r²SCAN single point, 12 runs (spin-polarised): from 15 s (20 atoms, 196 k-points, light settings) to 17 min (40 atoms, 512 k-points) on 16 vCPUs (Intel Xeon), summing to 28 min.", "r²SCAN relaxation, 2 runs (spin-polarised): 64 s (20 atoms, 256 k-points, 6 steps) and 1.7 min (40 atoms, 108 k-points, 5 steps) on 16 vCPUs (Intel Xeon).", "r²SCAN single point, 4 runs (40 atoms, spin-polarised, light settings): from 1.8 min (81 k-points) to 8.6 min (72 k-points) on 16 vCPUs (Intel Xeon), summing to 17 min.", "r²SCAN single point with band energies (20 atoms, 1,024 k-points, bands at 124 k-points, spin-polarised): 88 s on 16 vCPUs (AMD EPYC).", "Together these used 14 vCPU-hours."]}}